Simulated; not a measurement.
{"property": "adsorption energy", "adsorbate": "GaEt3", "adsorbate_name": "triethylgallium", "adsorbate_formula": "C6H15Ga", "surface": "dried amorphous SiO₂, with strained, exposed Si and 1.4 free OH per nm²", "series": ["Adsorption of GaEt3 on amorphous SiO₂, changing how the surface is ended"], "definition": "The energy of the slab with one adsorbate, less those of the relaxed clean slab and the free adsorbate, so that a negative one means binding. It has no zero-point, thermal or spin–orbit term.", "method": "Plane-wave PAW DFT, with a dipole correction and Gaussian smearing of 0.01 eV, extrapolated to none. r²SCAN+rVV10 relaxed the slabs at a cutoff of 570 eV with the Γ point. rev-vdW-DF2, RPBE-D3, HSE06-D3 and ωB97M-V are self-consistent single points on those structures, at 510 eV (570 for ωB97M-V). D3 is the dftd3 library's, with zero damping for RPBE and Becke–Johnson damping for HSE06. The free adsorbate is in a box, at Γ, relaxed from a conformer that the learned potential OrbMol chose. The DFT code's cutoffs are the middle of a smooth edge, and its single points have its search for lower electronic states. The slab's runs have no spin, and that with the adsorbate was tested for a magnetic state.", "slab": "The slab was cut from a glass that the learned potential PET-MAD-S 1.6 quenched from the melt, and that r²SCAN+rVV10 relaxed to zero stress. Its lower part is held, and the cut bonds there are capped with H or OH. That potential chose which silanols to condense, and annealed the top, and r²SCAN+rVV10 then chose among several forms. Its cell has 58 O, 29 Si and 8 H, and one adsorbate on one side, which is 0.69 per nm².", "search": "The learned potential PET-MAD with D3 and another learned potential proposed poses from 240 starts and 48 further moves. DFT took a few steps in 13 trials, and went on to relax 6. The search was for the whole molecule, and didn't look for its reactions, whose products may lie much lower. Starts were put in contact, so a barrier may lie between the gas and a structure here.", "known_errors": "Against 14 measured energies of small molecules on hydroxylated silica, r²SCAN+rVV10 failed our check. It missed them by 0.51 eV on average (95% of their mean), mostly binding too strongly, and changes between like cases by 0.30 eV (326%). The other methods' errors in the energies were 83% in rev-vdW-DF2, 78% in RPBE-D3, 101% in HSE06-D3 and 93% in ωB97M-V. All but one of those cases set a powder against the best site of a small patch of glass, which has deep hollows and strained Si. They leave out additions across a Si–O bond, by a rule made after the first results. On quartz, the one crystal, r²SCAN+rVV10's error was 5%. None of those adsorbates had Ga. In 76 adsorptions of molecules on silicon and, less often, its oxide and nitride, mostly weak ones, the mean differences from our values corrected to CCSD(T) were 8% (0.05 eV) for r²SCAN+rVV10, 10% for rev-vdW-DF2, 12% for ωB97M-V, 15% for RPBE-D3 and 17% for HSE06-D3. In 70 random cases, two searches that were at least as thorough as this one differed by over 0.05 eV in five (by up to 1.2 eV, or about 50%), and in a sixth only one of them found a minimum with the molecule whole. So a lower structure is missed in a few per cent or more. In 25 cases, 1.3 to 2 times the area moved the energy by 0.02 eV on average (1%), and 0.19 at most. In 27 cases on nine crystalline faces, a slab half as thick again moved it by 0.01 eV on average (1%) and 0.08 at most, but on rutile TiO₂(110) the thickness moved it by up to 0.3 eV (12%). ", "notes": ["This is one patch of 1.5 nm² of one glass, whose sites differ from each other and from other patches'. It has strained small rings, and hollows about 5 Å deep. Its two silanols are a vicinal pair, with no hydrogen bond. One top Si is strongly flattened, and may be unusually reactive.", "The energies here count from a higher, metastable form."], "adsorption_energy_eV": {"r²SCAN+rVV10": -0.91, "rev-vdW-DF2": -0.78, "RPBE-D3": -0.81, "HSE06-D3": -0.99, "ωB97M-V": -0.95}, "lower_product_from_another_start": {"about": "So in r²SCAN+rVV10 the whole adsorbate is at best metastable. The barrier to this wasn't calculated and may be high, and other products may lie lower.", "binding": "It is split into C4H10Ga (bonded to the surface's O) and C2H5 (bonded to the surface's Si). Within the adsorbate 1 Ga–C bond opened. Within the slab 1 Si–O bond opened."}, "log10_of_the_desorption_rate_per_s": {"about": "Only an estimate, which takes the binding energy for the barrier. Its prefactor of 1e16 per second is assumed, and could be off by two or three powers of ten. Each 0.1 eV of error in the energy is about another, and r²SCAN+rVV10 mostly binds too strongly, so the true rate is probably higher, and may lie outside the range. A reaction may come first.", "150 °C": {"r²SCAN+rVV10": 5, "range_over_the_functionals": [4, 7]}, "300 °C": {"r²SCAN+rVV10": 8, "range_over_the_functionals": [7, 9]}}, "in_r²SCAN+rVV10": {"geometry": {"about": "A bond here is a distance within 0.4 Å of the sum of two covalent radii, or 0.3 Å with H, and a partial one within about 0.7 Å.", "binding": "Its Ga is near enough to the surface's O for a long or partial bond.", "bonds_to_the_surface": {"adsorbate Ga (which had bonds to 3 C) to surface O (which had bonds to 1 H and 1 Si)": {"ang": [2.49], "bond_index_ICOBI": [0.17]}}, "height_of_its_lowest_C_over_the_outermost_O_ang": -0.18, "its_most_changed_bonds_free_and_adsorbed_ang": {"Ga–C": [[1.971, 1.989], [1.971, 1.985], [1.971, 1.973]]}, "angles_free_and_adsorbed_deg": {"at its bonded Ga": [[119.9, 120.0, 120.0], [114.4, 118.9, 123.3]]}, "largest_move_in_the_slab_but_for_H_ang": {"O": 0.31}, "shortest_distance_to_its_periodic_images_ang": 6.41}, "parts_of_the_energy_eV": {"straining_the_slab": 0.04, "straining_the_adsorbate": 0.17, "between_its_periodic_images_without_the_slab": 0.0, "joining_the_two_in_those_shapes": -1.12}, "rVV10's_term_within_the_whole_eV": -0.5, "bader_charges_e": {"net_on_the_adsorbate's_atoms": 0.01, "at_its_closest_bonds_before_and_after": {"adsorbate Ga (which had bonds to 3 C)": [1.26, 1.31], "surface O (which had bonds to 1 H and 1 Si)": [-1.43, -1.44]}}, "dipole_of_the_free_adsorbate_debye": 0.01, "shift_of_the_vacuum_level_on_adsorption_eV": 0.05, "other_relaxed_structures": [{"binding": "Its Ga is bonded to 1 O of the surface.", "closest_bonds": ["adsorbate Ga (which had bonds to 3 C) to surface O (which had bonds to 1 H and 1 Si), 2.28 Å"], "energy_from_the_same_zero_eV": -0.88}], "structure": {"about": "In Å, from the slab's nearest atom, with z along the outward normal.", "cell_ang": [[12.048, 0.0, 0.0], [-0.184, 12.041, 0.0], [0.0, 0.0, 31.0]], "adsorbate": ["Ga -4.05 -2.39 0.79", "C -4.79 -0.53 2.99", "C -4.61 -2.01 2.64", "H -5.16 -0.39 4.01", "H -3.86 0.02 2.91", "H -5.51 -0.05 2.32", "H -5.53 -2.56 2.84", "H -3.86 -2.46 3.30", "C -2.34 0.06 0.33", "C -2.68 -1.34 -0.18", "H -1.80 0.02 1.28", "H -1.75 0.65 -0.38", "H -3.24 0.66 0.53", "H -2.96 -1.30 -1.24", "H -1.79 -1.98 -0.16", "C -5.80 -4.66 -0.16", "C -4.35 -4.22 0.05", "H -6.41 -4.52 0.75", "H -6.28 -4.11 -0.97", "H -5.89 -5.72 -0.42", "H -3.80 -4.32 -0.88", "H -3.87 -4.90 0.77"], "nearest_atoms_of_the_slab": ["H 0.00 0.00 0.00", "H -6.70 -2.43 0.10", "O -6.28 -1.56 0.05", "O -4.60 0.60 -2.06", "O -4.75 -2.10 -3.02", "O -4.07 2.83 -0.84", "O -8.38 -5.12 -2.36", "O -4.44 -4.80 -3.48", "O 0.96 0.05 -0.05", "O -6.77 -3.57 -3.81", "O -6.40 1.00 -0.32", "O -6.03 -6.87 -3.19", "Si -5.33 1.85 -1.28", "Si -5.32 -0.56 -2.97", "O -8.14 -7.43 -1.54", "O -2.21 2.66 -2.68", "O 1.28 -2.55 -0.41", "O -3.52 -7.13 -2.44", "Si -5.16 -3.41 -3.93", "O -0.08 1.12 -3.16", "O -2.44 0.39 -4.02", "Si -8.13 -4.43 -3.77", "Si -7.07 -8.01 -2.67", "Si -4.50 -6.44 -3.53", "Si -7.12 -0.42 -0.78", "Si -1.48 1.68 -3.73", "Si -2.92 3.71 -1.67", "O -0.29 -5.15 -0.70"]}}, "orbital_levels_from_the_vacuum_eV": {"about": "A thin slab's edges differ from a thick crystal's, and may be those of either face. An empty level within 1.2 eV of the vacuum is left out.", "r²SCAN+rVV10": {"clean_slab_over_the_whole_zone": {"highest_filled": -8.0, "lowest_empty": -2.19}, "free_adsorbate": {"highest_filled": -5.84}, "with_the_adsorbate_on_the_mesh": {"highest_filled": -5.84, "lowest_empty": -2.22, "shares_of_those_on_the_adsorbate": [0.99, 0.08]}}, "HSE06": {"clean_slab_over_the_whole_zone": {"highest_filled": -8.93, "lowest_empty": -2.01}, "free_adsorbate": {"highest_filled": -6.43}, "with_the_adsorbate_on_the_mesh": {"highest_filled": -6.41, "lowest_empty": -2.0, "shares_of_those_on_the_adsorbate": [0.99, 0.09]}}}, "runs_below": "They are those on the slab with its adsorbate, and any that ran out of memory. The references' had like inputs, and are left out with their warnings. The first steps were stopped after six on purpose, which the DFT code can call a failure.", "run_times": ["relaxations with a learned potential, and not DFT (117 atoms): 33 s on one shared H100.", "search for poses with the learned potential PET-MAD-S 1.6.0 and D3 (117 atoms): 1,832 s on 16 vCPUs (AMD EPYC).", "r²SCAN+rVV10 first steps from several poses in the DFT code, 4 runs (117 atoms): 141 to 821 s each on 8 vCPUs (AMD EPYC, Intel Xeon).", "r²SCAN+rVV10 relaxation, 6 runs (117 atoms): 62 to 611 s each on 8 vCPUs (AMD EPYC, Intel Xeon).", "r²SCAN+rVV10 single point, 3 runs (117 atoms): 85 to 309 s each on 8 vCPUs (AMD EPYC, Intel Xeon).", "rev-vdW-DF2 and RPBE single points, 2 runs (117 atoms): 34 to 38 s each on 8 vCPUs (AMD EPYC).", "HSE06 single point, 2 runs (117 atoms): 190 to 277 s each on 8 vCPUs (AMD EPYC).", "run in the DFT code that needed more memory, 2 runs: 352 to 671 s each on 8 vCPUs (AMD EPYC, Intel Xeon).", "ωB97M-V single point, 2 runs (117 atoms): 362 to 374 s each on 16 vCPUs (AMD EPYC)."]}